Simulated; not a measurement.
{"formula": "IrPTe", "space_group": "P2_1/c", "property": "elastic stiffness", "method": {"name": "r²SCAN, from the stresses under strains of about 1% with the atoms relaxed, at 0 K", "program": "dft", "known_error": "In our tests of r²SCAN on semiconductors and insulators without moments, the bulk modulus was typically 6% from the measured one (167 crystals), and the shear modulus 4%, mostly too high (57)."}, "notes": ["The constants are the independent ones, in Voigt's notation, with x along a and y in the plane of a and b.", "The first three moduli are a polycrystal's, as Hill's means of Reuss's and Voigt's bounds, and they give the sound speeds and the Debye temperature. The hydrostatic bulk modulus is a single crystal's, in the limit of zero pressure. The minimum conductivity is Cahill's estimate of what vibrations alone would carry in the same solid fully disordered, at high temperature, and isn't the crystal's.", "An elastically stable crystal can still have unstable vibrations.", "The values leave out spin–orbit coupling."], "caution": "The crystal's structure or ground state is in some doubt; see the notes after the results.", "values": {"bulk_modulus_GPa": 154, "shear_modulus_GPa": 97.3, "young_modulus_GPa": 241, "poisson_ratio": 0.24, "elastically_stable": true, "elastic_constants_GPa": {"C11": 277, "C12": 76.2, "C13": 72.7, "C22": 354, "C23": 74.0, "C33": 315, "C44": 90.6, "C55": 72.1, "C66": 103, "C15": 19.0, "C25": -5.5, "C35": -6.0, "C46": -25.9}, "density_g_per_cm3": 10.1, "hydrostatic_bulk_modulus_GPa": 153, "bulk_modulus_bounds_GPa": [153, 155], "shear_modulus_bounds_GPa": [93.2, 101], "universal_anisotropy_index": 0.45, "bulk_over_shear_modulus": 1.58, "young_moduli_along_x_y_z_GPa": [244, 322, 286], "linear_compressibilities_along_x_y_z_per_TPa": [2.57, 1.82, 2.15], "longitudinal_sound_speed_km_per_s": 5.31, "transverse_sound_speed_km_per_s": 3.11, "mean_sound_speed_km_per_s": 3.45, "debye_temperature_K": 383, "minimum_lattice_thermal_conductivity_W_per_m_K": 0.89}, "structure": {"cell": {"a": 6.308, "b": 6.062, "c": 6.247, "beta": 103.94}, "sites": [["Ir", "4e", 0.2237, 0.0234, 0.2417], ["P", "4e", 0.1307, 0.1266, 0.8649], ["Te", "4e", 0.3438, 0.6217, 0.158]], "relaxed_in": "r²SCAN", "starting_structure": "a calculated one from the Alexandria database"}, "ground_state": {"method": "r²SCAN", "program": "dft", "energy_above_hull_meV_per_atom": 0, "magnetic_order": "none"}, "notes_on_the_results": {"notes": ["The remaining notes are on the crystal's structure and ground state.", "Without spin–orbit coupling, a narrow gap in r²SCAN of a compound of Sb, Te, Hg or Tl can be too wide as well as too narrow."]}, "run_times": {"this_property": ["r²SCAN relaxation in a fixed cell for the elastic constants, 8 runs (12 atoms, 240 k-points, 5 steps): 17 to 66 s each on 16 vCPUs, summing to 5.1 min."]}}